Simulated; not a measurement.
{"series": "Capture at the levels of In_Hf–Zr_Hf in monoclinic HfO₂", "what_changes": "the charge", "about": "These values are gathered from the members' own records, and the series may have further members that aren't given here. A pair of members is compared in the methods that have both. The methods disagree on it if two put it in opposite orders, each by more than any stated margin, and it's otherwise too close to tell if one is within that margin. Signs are counted likewise. A percentage is null where the mean size is within the margin. Agreement between methods doesn't show that they're right.", "quantities": [{"quantity": "the level above the valence band, in eV", "methods_and_checks": ["DFT, in supercells of 120 to 224 sites, with the screened hybrid HSE06, r²SCAN with 1/ε∞ of exact exchange (DD-r²SCAN), the middle-range hybrid HISS and plain r²SCAN. Each has its own band edges and its own curves, along the line between the two charges' minima. A small v is a vacancy. HSE06's levels passed their lab check, missing 55 measured ones, mostly in Si, Ge and GaN, by 0.13 eV on average (10% of the gap), while HISS's and r²SCAN's failed it. HSE06's differences within a host missed by 0.14 eV, nearly their own mean size, its only three in oxides were about 0.4 eV too shallow, and no gate oxide or silicon nitride was checked."], "members": [{"member": "(+1/0)", "note": "Its own record has further notes.", "HSE06": 0.33, "DD-r²SCAN": 0.81, "HISS": 0.84}, {"member": "(0/-1)", "HSE06": 0.58, "DD-r²SCAN": 1.02, "HISS": 1.05}], "agreement": {"margin": 0.03, "all methods": {"on_each_member's_sign": {"agree": 2, "disagree": 0}, "on_each_pair's_order": {"disagree": 0}}, "DD-r²SCAN against HSE06": {"on_each_member's_sign": {"agree": 2, "disagree": 0}, "on_each_pair's_order": {"disagree": 0}, "mean_difference": 0.46, "mean_absolute_difference_as_percent_of_the_mean_size": 101.1, "mean_absolute_difference_in_changes_between_members_as_percent_of_their_mean_size": 16.0}, "HISS against HSE06": {"on_each_member's_sign": {"agree": 2, "disagree": 0}, "on_each_pair's_order": {"disagree": 0}, "mean_difference": 0.49, "mean_absolute_difference_as_percent_of_the_mean_size": 107.7, "mean_absolute_difference_in_changes_between_members_as_percent_of_their_mean_size": 16.0}}}, {"quantity": "the mean of the two charges' relaxation energies, in eV", "methods_and_checks": ["DFT, in supercells of 120 to 224 sites, with the screened hybrid HSE06, r²SCAN with 1/ε∞ of exact exchange (DD-r²SCAN), the middle-range hybrid HISS and plain r²SCAN. Each has its own band edges and its own curves, along the line between the two charges' minima. A small v is a vacancy. These missed their lab check: 20 in HSE06, mostly in GaN, were too large by 0.17 eV on average (53% of their mean), as an offset and not a factor, though changes within a host were good to 28%."], "members": [{"member": "(+1/0)", "note": "Its own record has further notes. HSE06's, DD-r²SCAN's and HISS's rest on an extended curve.", "HSE06": 1.11, "DD-r²SCAN": 1.19, "HISS": 1.35}, {"member": "(0/-1)", "note": "HSE06's, DD-r²SCAN's and HISS's rest on an extended curve.", "HSE06": 1.31, "DD-r²SCAN": 1.3, "HISS": 1.45}], "agreement": {"margin": 0.03, "all methods": {"on_each_member's_sign": {"agree": 2, "disagree": 0}, "on_each_pair's_order": {"disagree": 0}}, "DD-r²SCAN against HSE06": {"on_each_member's_sign": {"agree": 2, "disagree": 0}, "on_each_pair's_order": {"disagree": 0}, "mean_difference": 0.035, "mean_absolute_difference_as_percent_of_the_mean_size": 3.7, "mean_absolute_difference_in_changes_between_members_as_percent_of_their_mean_size": 45.0}, "HISS against HSE06": {"on_each_member's_sign": {"agree": 2, "disagree": 0}, "on_each_pair's_order": {"disagree": 0}, "mean_difference": 0.19, "mean_absolute_difference_as_percent_of_the_mean_size": 15.7, "mean_absolute_difference_in_changes_between_members_as_percent_of_their_mean_size": 50.0}}}, {"quantity": "the classical barrier to capturing a hole, in eV, where the level is in the gap and the curves give one under 2.5", "methods_and_checks": ["DFT, in supercells of 120 to 224 sites, with the screened hybrid HSE06, r²SCAN with 1/ε∞ of exact exchange (DD-r²SCAN), the middle-range hybrid HISS and plain r²SCAN. Each has its own band edges and its own curves, along the line between the two charges' minima. A small v is a vacancy. These missed their lab check: half of 16 in HSE06 were 0.12 to 2.3 eV where the measured activation energy is under 0.09, so a high one doesn't show that the real capture is slow."], "members": [{"member": "(+1/0)", "note": "Its own record has further notes. HSE06's, DD-r²SCAN's and HISS's rest on an extended curve.", "DD-r²SCAN": 0.03, "HISS": 0.05}, {"member": "(0/-1)", "note": "HSE06's, DD-r²SCAN's and HISS's rest on an extended curve.", "HSE06": 0.07, "DD-r²SCAN": 0.0, "HISS": 0.02}]}]}